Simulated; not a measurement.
{"formula": "In2SnBi3", "space_group": "P2_1/m", "property": "Mössbauer parameters", "of": {"nucleus": "119Sn"}, "method": {"name": "r²SCAN+rVV10", "program": "dft", "known_error": "In our tests its isomer shifts missed 27 measured ones by 0.12 mm/s on average, and its splittings were typically a quarter off, and too large for tin(II)."}, "notes": ["The parameters are for atoms at rest. Velocities are for the γ ray of 23.87 keV. The splitting has the sign of eQVzz, for the excited level's tabulated quadrupole moment Q of −132 mb (Stone, IAEA, INDC(NDS)-0833, 2021).", "The isomer shift is against CaSnO₃ or SnO₂, from the density at the nucleus by a straight line that is fitted to the measured shifts of 27 sites. How well it ranks similar crystals hasn't been tested.", "Spin–orbit coupling is left out, which can move the gradients at and beside In, Sn and Bi. In our tests it moved some heavy elements' by next to nothing, and Bi's in Bi₂Se₃ by over half."], "values": {"sites": {"Sn": {"isomer_shift_mm_per_s": 2.57, "quadrupole_splitting_mm_per_s": -0.77, "Vzz_1e21_V_per_m2": 8.57, "asymmetry": 0.74, "Vzz_axis": "towards a neighbouring Bi"}}}, "structure": {"cell": {"a": 7.095, "b": 5.567, "c": 9.229, "beta": 104.07}, "sites": [["In", "2e", 0.082, 0.25, 0.3227], ["In", "2e", 0.7689, 0.25, 1.0117], ["Sn", "2e", 0.0749, 0.25, 0.8353], ["Bi", "2e", 0.413, 0.25, 0.6734], ["Bi", "2e", 0.4106, 0.25, 0.1535], ["Bi", "2e", 0.7672, 0.25, 0.5063]], "relaxed_in": "r²SCAN+rVV10", "starting_structure": "a calculated one from the Alexandria database"}, "ground_state": {"method": "r²SCAN+rVV10", "program": "dft", "energy_above_hull_meV_per_atom": 67, "magnetic_order": "none"}, "notes_on_the_results": {"notes": ["By Löwdin's projections, Sn's valence shell holds 1.52 s and 2.44 p electrons, of which the p orbital along the axis of Vzz holds 0.75 electrons, and the two across it 0.85 each on average. These counts move charge from anions to cations, so they compare only between sites with like neighbours, and to about 0.03 electron. In our tests an imbalance of under 0.2 electron followed the gradient poorly. In a few test crystals an s electron was worth about +3.6 mm/s of shift, and a p electron −0.4."]}, "run_times": {"this_property": ["r²SCAN+rVV10 single point with electric field gradients, 2 runs (12 atoms): 16 s (252 k-points) and 33 s (560 k-points) on 16 vCPUs (AMD EPYC).", "r²SCAN+rVV10 single point (12 atoms, 252 k-points): 27 s on 16 vCPUs (AMD EPYC).", "Together these used 20 vCPU-minutes."]}}